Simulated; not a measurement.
{"film": "amorphous In–Ga–Zn oxide (In:Ga:Zn = 5:1:6)", "defect": "one H in an oxygen vacancy", "method": "Plane-wave PAW DFT in VASP 6.6.1, with the potentials In_d, Ga_d_GW, Zn, O and H, at 450 eV, in a periodic amorphous cell of about 72 metal atoms, made self-consistent at the one k-point (¼, ¼, ¼). Each run begins with a rough one in PBEsol, which in a charged cell gives a BRMIX warning, as it starts from neutral atoms. Every run is a single point at a structure that r²SCAN relaxed in our DFT code, in a cell that a learned potential had quenched. A defect's structure is a minimum from a search about one site. It needn't be the lowest there, nor its charge the stable one. The cell has one defect for about 100 O, and a uniform background cancels any charge. Its O are matched to the perfect film's by the least movement, which also names any vacant site, and a distance from the defect is from the nearest of that site and its H. r²SCAN and LAK are meta-GGAs, and HSE06 is a screened hybrid. A shift is a core electron's binding energy, as XPS sees it, less its element's mean in the perfect cell. An initial-state shift has no hole, and is that of the depth of r²SCAN's 1s level, for the metals too. A shift with the hole comes from the cost in total energy of taking an electron from one atom's O 1s, In 3d, Ga 2p or Zn 2p shell and out of the cell, while the valence electrons relax, without spin, and the atoms and the other core electrons are held. That cost less the 1s level's depth is set against its mean over eight O, or two atoms of that metal, drawn at random from the perfect cell, and the difference is added to the initial-state shift. A defect's cell is aligned with the perfect one on the levels of the half of the atoms that lie furthest from the defect. The atoms described are any hydroxyl's O, the nearest metal to any H on metal and, where electrons are trapped, the nearby metal or pair of metals whose spheres gain most s electrons in r²SCAN. Beside an H, those must also match the metals that hold the electrons in our DFT code. If that leaves no O or no metal, the most changed one is added, which is that within 4 Å whose 1s level the defect moves most, up or down. In, Ga and Zn count as bonded to O within 2.65, 2.35 and 2.5 Å, and to H within 2.45, 2.2 and 2.25, and H to O within 1.3.", "film's_making": "The film is modelled by 7 cubic, periodic and stoichiometric cells of 162 atoms, with no surface and no hydrogen of their own. A learned potential cooled each from a melt, at 10 K/ps from 1,900 to 700 K, at no pressure. 1 more of this film's cells was dropped for beginning to crystallise. r²SCAN relaxed the cells to zero pressure, though a cube keeps a shear stress of about 1 GPa, and aged them: it put a vacancy (neutral, and +2) or a proton at each O, or a hydride beside each metal atom, relaxed, undid that and relaxed again, and kept any form that was over 0.04 eV lower with no O–O or metal–metal bond. A wider search can still find lower ones. A sputtered or ALD film isn't made so, and its structure may differ.", "known_errors": "An initial-state shift can have the wrong sign beside a defect: in our first 450 or so defects, r²SCAN's hole added 0.4 to 1.0 eV at a hydroxyl, and took 0.3 to 1.0 eV from a metal with trapped electrons, 0.2 ± 0.1 from a hydride's metal and 0.1 ± 0.2 from an O beside a vacancy. Beside a charged defect that was alone, with no free carriers, the shifts would be roughly 0.2 eV higher for each positive charge and lower for each negative one, which can be 100% of them, and that isn't added. The few drawn atoms leave the zero of the shifts with a hole unsure by about 0.04 eV, or 8% of a shift of 0.5 eV. In five defects' cells, a cutoff of 600 eV or four k-points moved r²SCAN's shifts by at most 0.01 eV, or 2% of their mean size. Between gases, such shifts were within about 5% of those of PySCF with all electrons, though each metal had only two or three gases. No larger cell was tried, and no second code has repeated a film.", "lab_check": "Against hydroxyls' measured O 1s shifts in eight crystalline hydroxides and oxyhydroxides, r²SCAN's were 14% (0.16 eV) off on average, mostly too small, which passes our bar of 25%. LAK's and HSE06's were 12% off. In amorphous InGaZnO₄, ZnGa₂O₄ and ZnAl₂O₄, seven separations of O 1s from a metal's line, less the same in that metal's own oxide, were 92% (0.23 eV) off in r²SCAN, which misses that bar, though the sources themselves scatter by 0.1 to 0.3 eV. The shifts of metal–metal bonds in GaSe and InSe had the right sign and were 33% too small, but are too few for a test. No shift at a vacancy or a hydride was checked.", "series": "XPS shifts: single H atoms in oxygen vacancies in amorphous In–Ga–Zn oxide (In:Ga:Zn = 5:1:6)", "cell": {"name": "cell 4, site 151", "atoms_with_no_defect": "In30 Ga6 Zn36 O90", "side_Å": 12.75, "film's_density_g/cm³": 6.14}, "charge": "+1", "hydrogen_is": "H on metal", "metals_about_the_vacant_site_in_the_perfect_film": "InGaZn", "atoms_within_4_Å_of_the_defect_or_described_below,_by_their_numbers_in_this_cell,_xyz_in_Å": "the vacant site: 0.01 0.42 0.15; H 161: 0.00 0.00 0.00; Ga 30: 1.42 -0.14 -0.83; In 29: -0.23 -0.72 1.73; O 92: 1.94 1.60 -1.13; O 103: -0.27 1.21 2.63; O 84: 1.04 -1.25 -2.21; O 108: -1.56 2.72 -0.06; Zn 50: -0.61 2.82 1.55; O 127: 2.85 -0.80 0.08; O 131: -0.06 -2.95 0.49; O 83: -2.13 -1.49 1.90; Zn 57: -0.03 -2.85 -1.54; O 122: 1.40 -1.16 2.82; In 9: -1.12 2.80 -2.07; O 88: -2.51 1.07 -2.22; Zn 48: -2.11 -2.87 0.39; O 143: -1.96 -2.56 -1.57; Zn 63: -2.41 -0.88 -2.51; In 2: 3.25 2.19 0.38; O 76: 0.07 1.73 -3.45; Zn 41: 2.97 -1.58 1.87; Zn 54: 0.64 -0.16 -3.84", "about_this_form": ["The perfect film here is a lower form of the cell, to which the search for this defect led, though the drawn atoms are the first form's."], "atoms": [{"line": "O 1s of atom 103", "is": "the most changed O within 4 Å", "neighbours_(and_how_many_O_each_metal_has)": "Zn at 1.97 Å (4 O), Zn at 2.04 Å (4 O), In at 2.13 Å (4 O), In at 2.27 Å (6 O)", "from_the_defect_Å": 2.62, "in_the_perfect_film": "Zn at 1.95 Å (4 O), Zn at 1.96 Å (4 O), In at 2.19 Å (5 O), In at 2.22 Å (6 O)", "moved_from_there_Å": 0.15, "initial-state_shift_in_r²SCAN_eV": 0.23, "of_which_the_change_from_the_perfect_film_eV": 0.34, "shift_with_the_hole_eV": {"r²SCAN": 0.2, "LAK": 0.2, "HSE06": 0.21}}, {"line": "Ga 2p of atom 30", "is": "the nearest metal to an H on metal", "neighbours": "O at 1.81, 1.82 and 1.84 Å; H at 1.65 Å; nearest metal In at 3.10 Å", "from_the_defect_Å": 1.65, "in_the_perfect_film": "O at 1.80, 1.84, 1.85 and 1.86 Å; nearest metal Zn at 3.07 Å", "moved_from_there_Å": 0.1, "initial-state_shift_in_r²SCAN_eV": 0.65, "of_which_the_change_from_the_perfect_film_eV": 0.83, "shift_with_the_hole_eV": {"r²SCAN": 0.46, "LAK": 0.44, "HSE06": 0.51}}], "other_atoms_within_4_Å": {"columns": "the atom (and its neighbours), its distance from the defect in Å, its initial-state shift in r²SCAN, and the change in that from the perfect film, in eV", "rows": ["In 29 (4 O and 1 H, was 5 O) 1.89 0.57 0.72", "O 92 (InGaZn) 2.60 0.66 0.32", "O 84 (GaZn3) 2.75 0.39 0.14", "O 108 (In2Zn) 2.80 -0.31 0.05", "Zn 50 (4 O) 2.85 -0.01 -0.15", "O 127 (InGaZn) 2.96 0.34 0.21", "O 131 (In2Zn2) 2.99 0.19 0.00", "O 83 (InZn3) 3.22 0.47 0.13", "Zn 57 (4 O) 3.24 -0.03 0.04", "O 122 (InZn2) 3.36 -0.13 0.18", "In 9 (5 O) 3.45 -0.01 0.04", "O 88 (InGaZn) 3.51 -0.20 -0.01", "Zn 48 (4 O) 3.58 0.21 0.02", "O 143 (InZn3) 3.59 0.10 0.02", "Zn 63 (4 O) 3.59 -0.12 -0.01", "In 2 (4 O) 3.70 0.49 0.04", "O 76 (In2Zn2) 3.82 -0.14 0.04", "Zn 41 (4 O) 3.85 -0.22 0.09", "Zn 54 (5 O) 3.89 -0.07 0.00"]}, "initial-state_shifts_in_r²SCAN_of_the_cell's_89_O": {"mean_change_from_the_perfect_film_of_the_11_within_4_Å_eV": 0.13, "greatest_eV": {"here": 0.69, "at_the_same_sites_in_the_perfect_film": 0.72}, "number_over_+0.8_eV": {"here": 0, "at_the_same_sites_in_the_perfect_film": 0}}, "rough_addition_to_the_shifts_beside_the_defect_if_it_were_alone,_with_no_background_or_free_carriers,_as_a_point_charge_in_the_film's_calculated_static_permittivity_eV": 0.19, "mean_seconds_for_one_hole_on_16_vCPUs,_with_the_last_two_starting_from_r²SCAN's_orbitals": {"the start in PBEsol": 248, "r²SCAN": 388, "LAK": 444, "HSE06": 2198}, "run_times": ["r²SCAN ground state, with core levels and field gradients, in VASP, 2 runs (162 atoms): 461 to 980 s each on 16 vCPUs (Intel Xeon).", "single points with a core hole in r²SCAN, then LAK, then HSE06, in VASP, 2 runs (162 atoms): 3,149 to 3,410 s each on 16 vCPUs (AMD EPYC, Intel Xeon).", "LAK ground state, with core levels and field gradients, in VASP (162 atoms): 683 s on 16 vCPUs (AMD EPYC).", "HSE06 ground state, with core levels and field gradients, in VASP (162 atoms): 2,950 s on 16 vCPUs (Intel Xeon)."]}